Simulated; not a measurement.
{"formula": "Ba3HfF10", "space_group": "Cmcm", "property": "point defect", "of": {"defect": "Sm on Ba's site", "site": ["Ba", "4c", 0, 0.1117, 0.25]}, "method": {"name": "HSE06 supercell at one k-point, with the atoms held where r²SCAN left them after a search in PBEsol, and corrected for its size, with the 4f electrons of Sm held in the core, as many as Sm³⁺ has", "program": "VASP 6.6.1, with our DFT code for the band gap and the permittivities, and pydefect 0.10.1 for the correction", "known_error": "This sort of defect wasn't checked systematically, but donors' levels deeper than 0.1 eV were 0.3 eV from measured ones on average, and anion vacancies' 0.5 eV; any level at which the 4f shell of Sm gains or loses an electron is missing, and so is any charge that needs one."}, "notes": ["The 4f electrons of Sm are held in the core, so any band edge, level or trapping that they would bring is left out.", "Only the nearest neighbours are listed, so longer bonds may be left out.", "The remaining notes are on the crystal's structure and ground state.", "The gap of a halide in r²SCAN is typically 25 to 35% too narrow, by our tests."], "caution": "Some of these results are doubtful; see the notes after them.", "values": {"host_band_gap_eV": 8.95, "stable_charges": null, "transition_levels": [{"charges": "+1/0", "above_valence_band_eV": 8.06, "below_conduction_band_eV": 0.9}, {"charges": "0/-2", "above_valence_band_eV": null, "below_conduction_band_eV": null}]}, "structure": {"cell": {"a": 10.964, "b": 13.302, "c": 6.084}, "sites": [["Ba", "4c", 0, 0.1117, 0.25], ["Ba", "8g", 0.2133, 0.3884, 0.25], ["Hf", "4c", 0, 0.68, 0.25], ["F", "8e", 0.1387, 0, 0], ["F", "8f", 0, 0.3976, 0.0394], ["F", "8g", 0.1621, 0.5961, 0.25], ["F", "16h", 0.1165, 0.2315, 0.5412]], "relaxed_in": "r²SCAN", "starting_structure": "a guess, made by putting other elements into another crystal's structure, and relaxing or resizing it with learned potentials"}, "ground_state": {"method": "r²SCAN", "program": "our DFT code", "energy_above_hull_meV_per_atom": 4, "magnetic_order": "none"}, "notes_on_the_results": {"notes": ["Charges from +1 to −3 were calculated, in a supercell of 56 atoms whose images lie 10.6 Å apart. There, at one mean-value k-point, away from Γ, VASP relaxed 20 defect structures with PBEsol, and then, with r²SCAN, the best at each charge that the defect held. A relaxation stops, often at its first step in the second functional, once it is predicted to gain under 4 meV more in the first or 8 meV in the second, and that gain is counted. One that runs out of steps may have up to 50 meV left. The size correction (after Kumagai and Oba) uses a static permittivity of 8.1 to 13.9 by axis. Of two sites it is on the one that is lowest at a charge of +1, by 0.46 eV in PBEsol. Its other charges were started only there, and on another site its levels may differ.", "VASP then ran HSE06 on five of the defect's structures and on the perfect cell, with the atoms held. Those are the states that were stable in r²SCAN or might become so, and the hybrid hasn't tested any other charge. The valence-band top is the perfect cell's highest level, moved by r²SCAN's step from its k-point to the true top, and the gap of 9.0 eV is HSE06's by our DFT code. These values leave out spin–orbit coupling, which hardly changes the ground state's gap.", "At a charge of −1 it was run only without spin, between two states that have spin. So a lower state there may have been missed, and the level that skips it isn't settled.", "As the Fermi level rises through the gap, the defect's charge seems to go from +1 to 0, then −2. (+1/0) lies 8.06 eV above the valence-band top and 0.90 eV below the conduction-band bottom. (0/−2) isn't settled, and came out 8.34 eV above the valence-band top and 0.62 eV below the conduction-band bottom. It takes more than one electron at once, but there the charge −1 lies 0.08 eV higher, so near that a negative U isn't shown.", "Counting from the valence-band top, the study from r²SCAN's energies, in the same gap, has (+1/0) at 7.93 eV; (0/−2) at 8.26 eV; (−2/−3) at 8.93 eV.", "At a charge of +1, it has 8 F at 2.31 to 2.49 Å, where Ba had 8 F at 2.61 to 2.70 Å. At a charge of 0, with one unpaired electron and 81% of the atoms' spin on one Hf, it has 8 F at 2.33 to 2.52 Å, where Ba had 8 F at 2.61 to 2.70 Å. At a charge of −2, with one unpaired electron and 79% of the atoms' spin on one Hf, it has 6 F at 2.28 to 2.78 Å, where Ba had 8 F at 2.61 to 2.70 Å (of which 2 F are now 2.98 Å away), and lies 0.4 Å off the site.", "HSE06 often makes so wide a gap too narrow, by a few tenths of an eV or, in the widest, by over 2 eV, so levels may lie further from one edge or both than is given, and one just inside the true gap may be missed."]}, "run_times": {"this_property": ["Our DFT code, r²SCAN single point (28 atoms, 24 k-points): 13 s on 4 vCPUs (AMD EPYC).", "Our DFT code, HSE06 single point with band energies (28 atoms, 3×3×3 k-mesh, bands at 1 k-point): 2.8 min on 16 vCPUs (AMD EPYC).", "Our DFT code, r²SCAN single point with band energies (28 atoms, 54 k-points, bands at 4 k-points): 26 s on 4 vCPUs (AMD EPYC).", "Our DFT code, r²SCAN DFPT Γ-point phonons, permittivity and Born charges with their ground state (28 atoms, 24 k-points, further k-points of its own for the field's response): 64 s on 16 vCPUs (AMD EPYC).", "pydefect, finite-size charge corrections, 25 runs: 2 to 4 s each on 4 vCPUs (AMD EPYC), summing to 62 s.", "Its runs, timed or not, include those on the perfect crystal, and the semilocal search for the defect's structures."]}}